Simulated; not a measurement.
{"formula": "Ba3SeF3", "space_group": "R-3", "property": "Bader charges", "method": {"name": "r²SCAN+rVV10, with Bader's analysis of the density", "program": "our DFT code", "known_error": "In our tests on over 100 crystals, our DFT code's and VASP's mean charges of an element differed by 0.01 e in the median, and by about 0.3 e at most, in perchlorates, where our DFT code's match a calculation with all the electrons."}, "notes": ["A Bader charge is not an oxidation state: in a salt it's usually smaller, and in an alloy it also counts how the atoms share the space.", "Our own script averages the atoms' charges, and gives any maximum of the density on a bond between two like atoms of a non-metal or metalloid to those atoms."], "caution": "The crystal's structure or ground state is in some doubt; see the notes after the results.", "structure": {"cell": {"a": 7.73, "c": 22.329}, "sites": [["Ba", "18f", 0.0003, 0.3293, 0.088], ["Se", "6c", 0, 0, 0.3333], ["F", "18f", 0.0019, 0.6678, 0.4604]], "relaxed_in": "r²SCAN+rVV10", "starting_structure": "a calculated one from the Alexandria database"}, "values": {"mean_charges_e": {"Ba": 1.47, "Se": -1.44, "F": -0.88}, "mean_basin_volumes_Å3": {"Ba": 29.6, "Se": 41.3, "F": 17.6}, "electrons_outside_the_atoms_per_formula_unit": 0.35}, "ground_state": {"method": "r²SCAN+rVV10", "program": "our DFT code", "energy_above_hull_meV_per_atom": 65, "magnetic_order": "none"}, "notes_on_the_results": {"notes": ["The density has maxima away from the nuclei, whose 0.35 electrons per formula unit belong to no atom.", "The basins leave out 5% of the cell, where the density is under 0.001 electrons per bohr³ or belongs to no atom.", "The remaining notes are on the crystal's structure and ground state.", "In r²SCAN+rVV10, a gap as narrow as this crystal's is often half the real one, or less."]}, "run_times": {"this_property": ["Our DFT code, r²SCAN+rVV10 single point with Bader charges (14 atoms, 100 k-points): 12 s on 16 vCPUs (AMD EPYC)."]}}